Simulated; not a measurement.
{"formula": "C5H5N6NaO", "space_group": "P2_1/c", "property": "effective masses", "method": {"name": "r²SCAN+rVV10 without spin–orbit coupling or phonons, as the bare bands' conductivity masses, averaged over each edge's carriers at 300 K", "program": "The DFT code and BoltzTraP2 26.3.1"}, "notes": ["A carrier's mass is the harmonic mean over directions.", "The distance to the next band is the least at one k-point, among the states within 0.1 eV of the edge.", "A density-of-states mass gives the effective density of states at 300 K, and can lie under the conductivity mass where a band isn't parabolic.", "Values are capped at 50 mₑ. A heavier mass is only rough, and the interpolation's noise can make it far too light.", "Coordinates of k are in the reciprocal axes of the conventional cell.", "The remaining notes are on the crystal's structure and ground state.", "The gap in r²SCAN+rVV10 is typically 20 to 30% too narrow, by our tests."], "caution": "Some of these results are doubtful; see the notes after them.", "structure": {"cell": {"a": 6.19, "b": 9.56, "c": 12.525, "beta": 103.75}, "sites": [["Na", "4e", 0.0731, 0.0464, 0.3634], ["C", "4e", 0.2126, 0.6611, 0.59], ["C", "4e", 0.3968, 0.1585, 0.8794], ["C", "4e", 0.4065, 0.5836, 0.604], ["C", "4e", 0.4125, 0.6376, 0.1117], ["C", "4e", 0.4159, 0.015, 0.6183], ["O", "4e", 0.0527, 0.6109, 0.3226], ["N", "4e", 0.2134, 0.6997, 0.095], ["N", "4e", 0.2345, 0.0945, 0.6096], ["N", "4e", 0.3105, 0.2252, 0.6216], ["N", "4e", 0.392, 0.202, 0.3768], ["N", "4e", 0.4, 0.5933, 0.8653], ["N", "4e", 0.471, 0.7244, 0.8634], ["H", "4e", 0.0616, 0.1655, 0.1544], ["H", "4e", 0.052, 0.6097, 0.5754], ["H", "4e", 0.1896, 0.6656, 0.3409], ["H", "4e", 0.2386, 0.1045, 0.8674], ["H", "4e", 0.4044, 0.0295, 0.1025]], "relaxed_in": "r²SCAN+rVV10", "starting_structure": "a measured one from the Crystallography Open Database"}, "values": {"electron_mass_mₑ": 10, "electron_masses_by_direction_mₑ": {"along b": 7.1, "at 2° from c": 7.9, "at 2° from the normal to the bc plane": 49}, "electron_density_of_states_mass_mₑ": 7.6, "effective_density_of_conduction_states_at_300_K_per_cm3": 5.3e+20, "conduction_bottom_at": "zone-boundary point k = (0.5, 0, 0)", "distance_to_the_next_conduction_band_eV": 0.0, "hole_mass_mₑ": 4.8, "hole_masses_by_direction_mₑ": {"along b": 2.3, "at 2° from c": 5.6, "at 2° from the normal to the bc plane": "over 50"}, "hole_density_of_states_mass_mₑ": 6.8, "effective_density_of_valence_states_at_300_K_per_cm3": 4.4e+20, "valence_top_at": "zone-boundary point k = (0.5, 0, 0)", "distance_to_the_next_valence_band_eV": 0.0}, "ground_state": {"method": "r²SCAN+rVV10", "program": "dft", "energy_above_hull_meV_per_atom": 229, "magnetic_order": "none"}, "notes_on_the_results": {"notes": ["Holes, whose edge lies at the zone-boundary point k = (0.5, 0, 0): 2.31 mₑ along b, 5.64 at 2° from c and 64 at 2° from the normal to the bc plane, with a harmonic mean of 4.80. Their density-of-states mass, with all bands and valleys, is 6.78 mₑ. At the edge's own wavevector, the next band lies 0.11 eV lower. Among the states within 0.1 eV of the edge, that vertical distance falls to zero."], "on_the_method": {"known_error": "We have no test on bands as narrow as its electrons' and holes', whose masses depend strongly on the functional, and whose real carriers often hop as small polarons."}}, "run_times": {"this_property": ["r²SCAN+rVV10 single point with band energies, 6 runs (72 atoms, 16 k-points): from 10 s (bands at 1 k-point) to 1.8 min (bands at 320 k-points) on 16 vCPUs (AMD EPYC), summing to 5.3 min.", "BoltzTraP2, band interpolation and Boltzmann transport (72 atoms, 16 bands, 438 irreducible k-points): 5 s on 4 vCPUs (AMD EPYC).", "Together these used 85 vCPU-minutes."]}}